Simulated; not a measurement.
{"formula": "KAgPuBr5", "space_group": "C2/c", "property": "magnetic ground state among collinear orders", "method": {"name": "r²SCAN+U (U = 1 eV on Pu)", "program": "dft", "known_error": "Our tests don't give its error for the magnetic order of a compound of Np or Pu, and it can choose the wrong order, or give one to a crystal that really has none."}, "notes": ["The moments are spins alone, and a site's is that within a sphere whose radius is about 0.4 of its atom's shortest bond.", "The values with spin–orbit coupling rest on a further run, with no atom moved and the spins started along c. All the others leave it out. A small change in an actinide's spin doesn't show that the coupling matters little.", "The moments on plutonium are the spins alone, without the orbital moment, which opposes the spin and is usually as large or larger. The real moments on plutonium, and their order, may be quite different, or they may vanish. With five 5f electrons plutonium's real moment is about 1 μB at most, and with six it is zero, so a larger spin here doesn't mean a larger real moment.", "With spin–orbit coupling a gap in r²SCAN+U is usually too narrow, so it needn't be nearer the real one than the gap without."], "caution": "Some of these results are doubtful; see the notes after them.", "structure": {"cell": {"a": 9.298, "b": 12.724, "c": 10.664, "beta": 112.11}, "sites": [["K", "4e", 0, 0.3618, 0.25], ["Ag", "4e", 0, 0.6872, 0.25], ["Pu", "4a", 0, 0, 0], ["Br", "4e", 0, 0.0939, 0.25], ["Br", "8f", 0.1313, 0.1992, 0.6115], ["Br", "8f", 0.1867, 0.4367, 0.9536]], "relaxed_in": "r²SCAN+U (U = 1 eV on Pu)", "starting_structure": "a calculated one from the Alexandria database"}, "values": {"magnetic_order": "ferromagnetic", "kind_of_order_is_decided_in_this_method": false, "net_moment_μB_per_formula_unit": 5.0, "magnetisation_T": 0.2, "site_moments_μB": {"Pu": 4.82}, "with_spin_orbit": {"sizes_of_spin_moments_μB": {"Pu": 4.66}, "net_spin_moment_μB_per_formula_unit": 4.86}, "without_it_on_the_same_k_points": {"sizes_of_spin_moments_μB": {"Pu": 4.82}, "net_spin_moment_μB_per_formula_unit": 5.0}, "list_of_orders": [{"order": "spins opposed in none of the Pu–Pu pairs at 5.33 Å and all at 7.88 Å", "energy_meV_per_magnetic_atom": -0.1}, {"order": "spins opposed in none of the Pu–Pu pairs at 5.33 Å and half at 7.88 Å", "energy_meV_per_magnetic_atom": -0.1}, {"order": "parallel spins", "energy_meV_per_magnetic_atom": 0}, {"order": "spins opposed in half of the Pu–Pu pairs at 5.33 Å and all at 7.88 Å", "energy_meV_per_magnetic_atom": 0.9}, {"order": "spins opposed in all of the Pu–Pu pairs at 5.33 Å and all at 7.88 Å", "energy_meV_per_magnetic_atom": 1.6}]}, "ground_state": {"method": "r²SCAN+U", "program": "dft", "energy_above_hull_meV_per_atom": 40}, "notes_on_the_results": {"notes": ["By their coarse meshes of k-points, the list's energies can be several meV off.", "The magnetic order is undecided, since the lowest states are too close to rank with confidence. One of them has opposed spins and no net moment, and the values are for another.", "No state is clearly lower than this one, of those found from seven collinear starts. The list's distances and energies, per Pu, are from rougher runs with fewer k-points, on the structure relaxed from parallel spins. With the full k-points, and relaxed only where that promised a gain, the best other state lies 0.1 meV per Pu lower. That is so slight that parallel spins are shown by convention. In the rougher runs, an opposed order at +1.7 meV per Pu has a gap in r²SCAN+U that is 0.11 eV wider than parallel spins'. The list leaves out further states, from +0.9 up.", "The electrons with a U may settle in several states, and this is the lowest that a search found in this cell."]}}